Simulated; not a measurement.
{"formula": "Y5Sn3C", "space_group": "P6_3/mcm", "property": "relaxed structure and formation energy", "method": {"name": "r²SCAN", "program": "dft", "known_error": "On alloys and other crystals with few anions or none in our tests, it missed measured formation enthalpies by 0.05 eV per atom and volumes by 1.5% on average. Its competing phases and elements may have used any of our builds. Put on one zero, their energies agreed within 0.13 meV per atom in nine of ten, but about one magnetic run in fifty ended in another state."}, "notes": ["A learned potential took the relaxation's first steps, and DFT finished it. No distortion of lower symmetry was looked for, except any that an order of spins or orbitals brings, so the crystal may be unstable against one.", "The values with spin–orbit coupling rest on a further run, with no atom moved and the spins started along c. All the others leave it out.", "The hull is built from a list of measured and predicted phases of these elements, in the same method. Most of those were relaxed by a learned potential and then loosely by DFT, which in a few left the potential's cell as it was.", "In our tests the cohesive energies of 22 transition metals missed by 0.4 eV per atom on average, and a compound carries its elements' errors in proportion.", "The states at the Fermi level are averaged over about 0.1 eV.", "A label such as Y1 counts that element's sites, in the structure's order.", "Our list of phases has no other structure of this formula, so none was compared.", "r²SCAN puts grey tin, the reference for Sn, about 0.1 eV per atom too far below white tin, the metal (against the real difference in Mehl et al., arXiv:2010.07168). So a metal's formation energy can be about 0.1 eV too high for each Sn atom, as our fit to measured intermetallics also finds, with a wide scatter. That changes its energy above the hull only where elemental Sn is a competing phase."], "caution": "Some of these results are doubtful; see the notes after them.", "structure": {"cell": {"a": 8.955, "c": 6.57}, "sites": [["Y", "4d", "1/3", "2/3", 0], ["Y", "6g", 0.2123, 0, 0.25], ["Sn", "6g", 0.5905, 0, 0.25], ["C", "2b", 0, 0, 0]], "relaxed_in": "r²SCAN", "before_relaxation": {"source": "a guess, made by putting other elements into another crystal's structure, and relaxing or resizing it with learned potentials", "space_group": "P6_3/mcm", "cell": {"a": 8.991, "c": 6.527}, "sites": [["Y", "4d", "1/3", "2/3", 0], ["Y", "6g", 0.2129, 0, 0.25], ["Sn", "6g", 0.5894, 0, 0.25], ["C", "2b", 0, 0, 0]]}}, "values": {"formation_energy_eV_per_atom": -0.822, "energy_above_hull_meV_per_atom": 17, "cohesive_energy_eV_per_atom": 5.04, "band_gap_eV": 0.0, "states_at_fermi_level_per_eV_per_atom": 0.66, "unenhanced_sommerfeld_coefficient_mJ_per_K2_per_mol_of_atoms": 1.55, "density_g_per_cm3": 5.91, "volume_Å3_per_atom": 25.35, "magnetic_order": "ferromagnetic", "kind_of_order_is_decided_in_this_method": false, "net_moment_μB_per_formula_unit": 0.52, "formation_energy_with_spin_orbit_eV_per_atom": -0.824, "band_gap_with_spin_orbit_eV": 0.0, "states_at_fermi_level_with_spin_orbit_per_eV_per_atom": 0.66, "dimensions_of_bonding": 3, "is_polar": false, "nearest_neighbours_Å": {"Y–C": 2.51, "Y–Sn": 3.17}, "neighbours": {"Y1": "6 Sn at 3.17 Å and 2 Y at 3.28 Å", "Y2": "2 C at 2.51 Å (82° apart), 5 Sn (2 at 3.18, 1 at 3.39 and 2 at 3.73 Å) and 2 Y at 3.29 Å", "Sn": "9 Y at 3.17 to 3.73 Å and 2 Sn at 3.66 Å", "C": "6 Y at 2.51 Å [CY₆ octahedron, angles 82 to 98°]"}, "lowest_mixture_of_other_formulas": [{"formula": "Y4Sn2C", "space_group": "I4/mmm", "share_of_atoms": 0.778, "formation_energy_eV_per_atom": -0.835, "structure_is_from": "OQMD"}, {"formula": "YSn", "space_group": "Cmcm", "share_of_atoms": 0.222, "formation_energy_eV_per_atom": -0.853, "structure_is_by_analogy": true}], "energy_above_that_mixture_meV_per_atom": 17}, "notes_on_the_results": {"notes": ["The formation energy is relative to hcp Y (ferromagnetic in r²SCAN, unlike the real metal; the moments lower that metal by about 40 meV per Y atom), grey Sn and graphite.", "The relaxed crystal is itself among the listed phases, one built by analogy with a form of La₅Sn₃C.", "The magnetic order is undecided, since a rougher run with opposed spins, which are slight within the atomic spheres, ended near or below parallel spins and wasn't followed up. DFT often gives a metal weak moments that the real one lacks, so this one's may not be real."]}, "run_times": {"relaxation_and_ground_state": ["The learned potential PET-MAD, first guess at the structure, which DFT may not use (18 atoms): 11 s on 4 vCPUs (AMD EPYC).", "r²SCAN single point, 6 runs (18 atoms): from 14 s (96 k-points, light settings) to 1.9 min (96 k-points, spin-polarised, light settings) on 4 vCPUs (AMD EPYC), summing to 4.9 min.", "r²SCAN single point, 6 runs: from 11 s (18 atoms, 288 k-points) to 49 s (36 atoms, 48 k-points, spin-polarised, light settings) on 16 vCPUs (AMD EPYC), summing to 2.9 min.", "r²SCAN relaxation, 3 runs (18 atoms): from 13 s (150 k-points, 4 steps) to 28 s (150 k-points, spin-polarised, 5 steps) on 16 vCPUs (AMD EPYC), summing to 61 s.", "r²SCAN single point with band energies (18 atoms, 288 k-points, bands at 68 k-points, spin-polarised): 50 s on 16 vCPUs (AMD EPYC).", "r²SCAN single point with density of states (18 atoms, 80 k-points, 640-point k-mesh for the density of states, spin-polarised): 18 s on 16 vCPUs (AMD EPYC).", "r²SCAN+SOC single point with density of states (18 atoms, 80 k-points, 640-point k-mesh for the density of states): 65 s on 16 vCPUs (AMD EPYC).", "Together these used 2.0 vCPU-hours."]}}